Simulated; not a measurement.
{"material": "amorphous Hf₀.₈Si₀.₂O₂ on Ge", "family": "amorphous insulators on silicon, germanium and other cubic channels", "design": {"channel": "Ge", "host": "Hf", "guest": "Si", "share": 0.2, "nitrogen": 0}, "what": "one periodic stack of amorphous Hf₀.₈Si₀.₂O₂ and Ge(001), with two interfaces", "formula": "Hf32Ge88O96Si8", "method": "A stack is periodic, with two abrupt interfaces on Ge(001), and has no native oxide, interlayer, hydrogen or fixed charge. The insulator has just enough extra anions to take the electrons of the faces' cut bonds. The insulator was melted and quenched between the faces by the learned potential PET-MAD, with every mass set to 25 u, under restraints that keep the channel whole, its back bonds free of anions, the anions apart and the film unpolarised. Then r²SCAN relaxed it for up to about eight steps at one k-point, with the channel's inner planes held, and lined up the two sides by the potentials at their atoms. The insulator's edges are medians over 6 cells of the glass alone, which PET-MAD quenched and r²SCAN relaxed. They are from PBE0 with 1/ε∞ of exact exchange, in one snapshot of PET-MAD's zero-point and 300 K vibrations. The channel's edges are HSE06's at r²SCAN's lattice, with the valence edge raised as spin–orbit coupling raises r²SCAN's. The code is our DFT code, but for the channel's lattice and spin–orbit shift and the glass's ε∞, which are VASP's.", "check_against_measurements": {"summary": "This method failed its check, against internal photoemission from one group on 12 channels and photoemission from seven groups on silicon. Between channels, a change in the insulator's conduction edge over the channel's valence edge was 0.68 eV off (root mean square), where 0.5 was allowed and predicting no change gives 0.70. A change of insulator was 0.69 eV off for electrons, against 0.64, and 0.87 for holes, against 0.92. Without silica, both were about twice as far off as predicting no change. Against internal photoemission, the conduction edges of insulators other than silica lay 0.5 eV too low on silicon, on average, and 0.5 eV too high on germanium. Barriers for holes were 0.7 eV too high on average, and Al₂O₃'s and HfO₂'s on silicon 0.9 to 2.3 eV too high. Nine of the alloy channels weren't compared, SiGe among them. The channel's gap, which the barrier for electrons subtracts, is unchecked, as are the density, the permittivity and the bonds.", "properties": {}}, "caveats": ["The potential feels no long-range field, and it sets where the ions near the interface end up, and so the interface's dipole. Melting eight pairs again in r²SCAN moved their mean barriers by up to 0.7 eV, and the standard errors leave that out.", "A stack has a gap if r²SCAN gives it over 0.3 eV at its one k-point. The others are averaged in, and the mean is unsound if they are the majority.", "By our own rule, a cell is partly crystallised if its cations' strongest Bragg peak is over half a perfect crystal's. Glassy ones have 0.15 to 0.4 of it, and some lie between.", "The hybrid's gaps of these glasses can miss those of real films by about 2 eV either way. Silica's is 9.9 eV against a measured 8.9 (Afanas'ev and Stesmans, 2000)."], "against_photoemission": "This very pair wasn't compared. In the check's HfO₂ on Ge, the insulator's conduction edge over the channel's valence edge is 0.52 eV above one group's measured value, and the barrier for holes is within 0.1 eV of what follows from that group's gap of the insulator. This design may miss by another amount.", "this_stack": {"electron_barrier_ev": 2.937, "hole_barrier_ev": 3.044, "r2scan_gap_at_one_k_point_ev": 0.923}, "mean_of_all_stacks": {"electron_barrier_ev": 2.839, "hole_barrier_ev": 3.141, "percent_with_a_gap": 90.0}, "partly_crystallised": false, "strongest_bragg_peak_of_the_cations": 0.188, "mean_atom_of_the_channel_faces": {"bonds_to_insulator_anions": 2.0, "bonds_to_insulator_cations": 0.0, "bonds_along_the_face": 0.0, "share_with_under_four_bonds": 0.0}, "largest_force_left_ev_angstrom": 0.037, "quench_ps": 13.8, "structure_from_learned_potential": {"lattice_angstrom": [[11.361, 0.0, 0.0], [0.0, 11.361, 0.0], [0.0, 0.0, 30.702]], "sites_fractional": [["Ge", 0.9736, 0.9843, 0.4652], ["Ge", 0.277, 0.2775, 0.4612], ["Ge", 0.9715, 0.459, 0.4712], ["Ge", 0.2696, 0.7726, 0.4682], ["Ge", 0.495, 0.9723, 0.4538], ["Ge", 0.7518, 0.2629, 0.4501], ["Ge", 0.4922, 0.4797, 0.4631], ["Ge", 0.7787, 0.7595, 0.4678], ["Ge", 0.123, 0.3754, 0.4189], ["Ge", 0.3769, 0.1246, 0.4164], ["Ge", 0.1254, 0.8782, 0.4215], ["Ge", 0.3719, 0.6246, 0.4213], ["Ge", 0.6233, 0.3867, 0.4097], ["Ge", 0.876, 0.1193, 0.4141], ["Ge", 0.6392, 0.8582, 0.4151], ["Ge", 0.8857, 0.6188, 0.422], ["Ge", 0.0023, 0.2488, 0.3708], ["Ge", 0.2468, 0.0006, 0.3718], ["Ge", 0.0053, 0.7488, 0.3735], ["Ge", 0.2477, 0.503, 0.3724], ["Ge", 0.4998, 0.2494, 0.3693], ["Ge", 0.7489, 0.9974, 0.3694], ["Ge", 0.498, 0.7436, 0.3717], ["Ge", 0.7568, 0.5102, 0.3699], ["Ge", 0.125, 0.125, 0.3238], ["Ge", 0.375, 0.375, 0.3238], ["Ge", 0.125, 0.625, 0.3238], ["Ge", 0.375, 0.875, 0.3238], ["Ge", 0.625, 0.125, 0.3238], ["Ge", 0.875, 0.375, 0.3238], ["Ge", 0.625, 0.625, 0.3238], ["Ge", 0.875, 0.875, 0.3238], ["Ge", 0.0, 0.0, 0.2775], ["Ge", 0.25, 0.25, 0.2775], ["Ge", 0.0, 0.5, 0.2775], ["Ge", 0.25, 0.75, 0.2775], ["Ge", 0.5, 0.0, 0.2775], ["Ge", 0.75, 0.25, 0.2775], ["Ge", 0.5, 0.5, 0.2775], ["Ge", 0.75, 0.75, 0.2775], ["Ge", 0.125, 0.375, 0.2313], ["Ge", 0.375, 0.125, 0.2313], ["Ge", 0.125, 0.875, 0.2313], ["Ge", 0.375, 0.625, 0.2313], ["Ge", 0.625, 0.375, 0.2313], ["Ge", 0.875, 0.125, 0.2313], ["Ge", 0.625, 0.875, 0.2313], ["Ge", 0.875, 0.625, 0.2313], ["Ge", 0.0, 0.25, 0.185], ["Ge", 0.25, 0.0, 0.185], ["Ge", 0.0, 0.75, 0.185], ["Ge", 0.25, 0.5, 0.185], ["Ge", 0.5, 0.25, 0.185], ["Ge", 0.75, 0.0, 0.185], ["Ge", 0.5, 0.75, 0.185], ["Ge", 0.75, 0.5, 0.185], ["Ge", 0.125, 0.125, 0.1388], ["Ge", 0.375, 0.375, 0.1388], ["Ge", 0.125, 0.625, 0.1388], ["Ge", 0.375, 0.875, 0.1388], ["Ge", 0.625, 0.125, 0.1388], ["Ge", 0.875, 0.375, 0.1388], ["Ge", 0.625, 0.625, 0.1388], ["Ge", 0.875, 0.875, 0.1388], ["Ge", 0.0032, 0.9927, 0.0897], ["Ge", 0.2582, 0.244, 0.0943], ["Ge", 0.9967, 0.5015, 0.0921], ["Ge", 0.2572, 0.7456, 0.0914], ["Ge", 0.5026, 0.9953, 0.0919], ["Ge", 0.7569, 0.2491, 0.0917], ["Ge", 0.4985, 0.4986, 0.0912], ["Ge", 0.7555, 0.7527, 0.0926], ["Ge", 0.1243, 0.3635, 0.0537], ["Ge", 0.3784, 0.1191, 0.0459], ["Ge", 0.1343, 0.8623, 0.0428], ["Ge", 0.3765, 0.6209, 0.0421], ["Ge", 0.6348, 0.3811, 0.0472], ["Ge", 0.8826, 0.1253, 0.0443], ["Ge", 0.6321, 0.8742, 0.0464], ["Ge", 0.8815, 0.637, 0.0439], ["Ge", 0.0409, 0.2216, 0.0018], ["Ge", 0.2431, 0.0062, 0.9979], ["Ge", 0.0398, 0.7179, 0.9911], ["Ge", 0.227, 0.4925, 0.0049], ["Ge", 0.5255, 0.2347, 0.0052], ["Ge", 0.7379, 0.0201, 0.0004], ["Ge", 0.5348, 0.7257, 0.0007], ["Ge", 0.7424, 0.524, 0.0012], ["O", 0.1927, 0.5215, 0.8132], ["Hf", 0.8415, 0.763, 0.6748], ["O", 0.9691, 0.1415, 0.6711], ["Hf", 0.3042, 0.0036, 0.7516], ["O", 0.5508, 0.2995, 0.8568], ["O", 0.1413, 0.5363, 0.6732], ["O", 0.9925, 0.4632, 0.5277], ["Hf", 0.5486, 0.2012, 0.7108], ["Hf", 0.6329, 0.1492, 0.544], ["Hf", 0.7325, 0.1161, 0.7913], ["O", 0.4868, 0.4486, 0.7888], ["O", 0.4297, 0.8967, 0.8798], ["O", 0.0575, 0.8429, 0.7739], ["Hf", 0.5738, 0.9103, 0.6374], ["O", 0.9298, 0.3257, 0.6184], ["Hf", 0.1334, 0.3489, 0.8402], ["Hf", 0.3382, 0.5217, 0.771], ["Si", 0.3794, 0.8483, 0.9254], ["O", 0.1417, 0.1143, 0.9798], ["O", 0.5289, 0.0433, 0.5861], ["O", 0.8894, 0.6644, 0.8074], ["Hf", 0.441, 0.205, 0.8135], ["O", 0.0008, 0.5461, 0.7586], ["O", 0.2612, 0.4093, 0.7298], ["Hf", 0.0909, 0.6793, 0.7908], ["Hf", 0.2908, 0.4168, 0.6634], ["O", 0.6472, 0.0337, 0.8984], ["O", 0.9537, 0.3552, 0.8725], ["O", 0.4065, 0.1456, 0.7468], ["O", 0.4874, 0.2847, 0.9513], ["Si", 0.8495, 0.2536, 0.8749], ["O", 0.013, 0.0618, 0.5115], ["O", 0.5772, 0.7773, 0.8073], ["O", 0.6624, 0.7846, 0.6759], ["Hf", 0.0655, 0.4217, 0.7166], ["O", 0.6365, 0.6236, 0.9772], ["O", 0.6291, 0.1297, 0.9799], ["O", 0.1304, 0.3065, 0.6662], ["O", 0.3003, 0.316, 0.824], ["O", 0.6828, 0.0755, 0.7293], ["O", 0.7905, 0.2035, 0.5563], ["O", 0.5508, 0.5077, 0.5152], ["Si", 0.0301, 0.2345, 0.6381], ["Hf", 0.2271, 0.0872, 0.871], ["O", 0.1293, 0.0778, 0.7489], ["O", 0.7695, 0.4745, 0.773], ["Si", 0.8582, 0.5795, 0.7649], ["Hf", 0.397, 0.9573, 0.5463], ["O", 0.7568, 0.4593, 0.5891], ["Hf", 0.2734, 0.6054, 0.8729], ["O", 0.0363, 0.7706, 0.6827], ["O", 0.9046, 0.4177, 0.6953], ["O", 0.149, 0.4771, 0.8916], ["O", 0.0643, 0.7895, 0.9412], ["O", 0.559, 0.0667, 0.8163], ["Hf", 0.1579, 0.1116, 0.5433], ["O", 0.7046, 0.8125, 0.8849], ["O", 0.6005, 0.2549, 0.7724], ["O", 0.7477, 0.2756, 0.9112], ["O", 0.8473, 0.3545, 0.484], ["O", 0.5367, 0.2754, 0.5725], ["Si", 0.0428, 0.1633, 0.7789], ["Hf", 0.6945, 0.6613, 0.5775], ["Hf", 0.5944, 0.1952, 0.9082], ["O", 0.8395, 0.4631, 0.965], ["O", 0.4049, 0.8554, 0.4793], ["O", 0.202, 0.7181, 0.6106], ["O", 0.6493, 0.519, 0.6796], ["O", 0.3674, 0.6688, 0.8176], ["O", 0.819, 0.9605, 0.958], ["O", 0.1239, 0.7199, 0.856], ["O", 0.4438, 0.8023, 0.6598], ["O", 0.341, 0.3537, 0.6036], ["O", 0.3805, 0.8005, 0.5686], ["O", 0.0824, 0.17, 0.5967], ["Hf", 0.3437, 0.3357, 0.9109], ["O", 0.7402, 0.6871, 0.5156], ["O", 0.5478, 0.5779, 0.605], ["Hf", 0.4302, 0.1876, 0.6163], ["O", 0.3981, 0.162, 0.8845], ["O", 0.1375, 0.9422, 0.8825], ["O", 0.2503, 0.9861, 0.5145], ["O", 0.4865, 0.8176, 0.9585], ["O", 0.4347, 0.2988, 0.6739], ["Hf", 0.9884, 0.4626, 0.9279], ["O", 0.9098, 0.1206, 0.7679], ["Si", 0.2766, 0.7023, 0.5662], ["O", 0.3029, 0.73, 0.9175], ["Si", 0.4549, 0.7458, 0.7846], ["O", 0.8672, 0.881, 0.4845], ["O", 0.1028, 0.5706, 0.9765], ["O", 0.7036, 0.2529, 0.6726], ["Si", 0.0672, 0.8205, 0.8893], ["O", 0.9163, 0.6079, 0.9036], ["O", 0.7306, 0.0017, 0.6354], ["Hf", 0.8025, 0.0867, 0.6808], ["O", 0.8267, 0.6819, 0.6185], ["O", 0.6919, 0.541, 0.8546], ["O", 0.7768, 0.2629, 0.8281], ["O", 0.5358, 0.016, 0.5075], ["O", 0.0147, 0.3087, 0.9576], ["O", 0.0931, 0.161, 0.829], ["Hf", 0.6447, 0.414, 0.8143], ["O", 0.8975, 0.1215, 0.8816], ["Hf", 0.4588, 0.4643, 0.5691], ["Hf", 0.7996, 0.6728, 0.8653], ["O", 0.8771, 0.929, 0.7004], ["O", 0.2875, 0.396, 0.9675], ["O", 0.3639, 0.5742, 0.6685], ["O", 0.3051, 0.9615, 0.9468], ["O", 0.3269, 0.57, 0.5609], ["O", 0.7598, 0.9743, 0.8266], ["O", 0.8267, 0.66, 0.724], ["O", 0.6221, 0.8138, 0.5864], ["O", 0.1894, 0.2507, 0.8945], ["O", 0.3934, 0.8669, 0.7696], ["Hf", 0.5259, 0.6525, 0.6777], ["O", 0.6426, 0.2016, 0.4831], ["O", 0.3057, 0.0636, 0.8141], ["O", 0.0625, 0.3069, 0.7717], ["O", 0.4978, 0.0775, 0.6656], ["O", 0.2205, 0.9012, 0.7031], ["O", 0.3869, 0.3739, 0.4827], ["Hf", 0.8196, 0.9665, 0.8924], ["O", 0.3107, 0.0894, 0.5853], ["O", 0.3908, 0.4872, 0.8874], ["O", 0.9316, 0.8361, 0.8743], ["O", 0.217, 0.6616, 0.7446], ["O", 0.4665, 0.6539, 0.743], ["Hf", 0.0491, 0.9249, 0.7195], ["Hf", 0.2065, 0.7078, 0.6755], ["Hf", 0.7671, 0.4133, 0.657], ["O", 0.209, 0.7285, 0.5188], ["Hf", 0.5859, 0.9128, 0.8494], ["Hf", 0.8692, 0.3593, 0.5583], ["O", 0.2065, 0.247, 0.5102]]}, "structure_after_r2scan": {"lattice_angstrom": [[11.361, 0.0, 0.0], [0.0, 11.361, 0.0], [0.0, 0.0, 30.702]], "sites_fractional": [["Ge", 0.9703, 0.9825, 0.4634], ["Ge", 0.2735, 0.2835, 0.4619], ["Ge", 0.9678, 0.4628, 0.4688], ["Ge", 0.2655, 0.775, 0.4661], ["Ge", 0.4913, 0.9733, 0.4528], ["Ge", 0.7475, 0.2632, 0.4493], ["Ge", 0.4907, 0.4825, 0.4632], ["Ge", 0.7744, 0.7609, 0.4656], ["Ge", 0.1213, 0.3771, 0.4181], ["Ge", 0.3734, 0.1272, 0.4181], ["Ge", 0.1239, 0.8806, 0.4202], ["Ge", 0.3702, 0.6252, 0.4214], ["Ge", 0.6207, 0.3879, 0.4094], ["Ge", 0.8724, 0.1196, 0.4141], ["Ge", 0.6351, 0.8604, 0.4145], ["Ge", 0.8814, 0.6205, 0.4206], ["Ge", 0.0008, 0.2482, 0.3703], ["Ge", 0.2475, 0.0026, 0.3711], ["Ge", 0.0045, 0.7489, 0.3723], ["Ge", 0.2475, 0.503, 0.3714], ["Ge", 0.4977, 0.2485, 0.3692], ["Ge", 0.7478, 0.997, 0.3686], ["Ge", 0.4967, 0.7435, 0.3709], ["Ge", 0.7554, 0.5095, 0.3688], ["Ge", 0.125, 0.125, 0.3238], ["Ge", 0.375, 0.375, 0.3238], ["Ge", 0.125, 0.625, 0.3238], ["Ge", 0.375, 0.875, 0.3238], ["Ge", 0.625, 0.125, 0.3238], ["Ge", 0.875, 0.375, 0.3238], ["Ge", 0.625, 0.625, 0.3238], ["Ge", 0.875, 0.875, 0.3238], ["Ge", 0.0, 0.0, 0.2775], ["Ge", 0.25, 0.25, 0.2775], ["Ge", 0.0, 0.5, 0.2775], ["Ge", 0.25, 0.75, 0.2775], ["Ge", 0.5, 0.0, 0.2775], ["Ge", 0.75, 0.25, 0.2775], ["Ge", 0.5, 0.5, 0.2775], ["Ge", 0.75, 0.75, 0.2775], ["Ge", 0.125, 0.375, 0.2313], ["Ge", 0.375, 0.125, 0.2313], ["Ge", 0.125, 0.875, 0.2313], ["Ge", 0.375, 0.625, 0.2313], ["Ge", 0.625, 0.375, 0.2313], ["Ge", 0.875, 0.125, 0.2313], ["Ge", 0.625, 0.875, 0.2313], ["Ge", 0.875, 0.625, 0.2313], ["Ge", 0.0, 0.25, 0.185], ["Ge", 0.25, 0.0, 0.185], ["Ge", 0.0, 0.75, 0.185], ["Ge", 0.25, 0.5, 0.185], ["Ge", 0.5, 0.25, 0.185], ["Ge", 0.75, 0.0, 0.185], ["Ge", 0.5, 0.75, 0.185], ["Ge", 0.75, 0.5, 0.185], ["Ge", 0.125, 0.125, 0.1388], ["Ge", 0.375, 0.375, 0.1388], ["Ge", 0.125, 0.625, 0.1388], ["Ge", 0.375, 0.875, 0.1388], ["Ge", 0.625, 0.125, 0.1388], ["Ge", 0.875, 0.375, 0.1388], ["Ge", 0.625, 0.625, 0.1388], ["Ge", 0.875, 0.875, 0.1388], ["Ge", 0.9997, 0.9941, 0.09], ["Ge", 0.2553, 0.2461, 0.0943], ["Ge", 0.9952, 0.5026, 0.0926], ["Ge", 0.2547, 0.7466, 0.0915], ["Ge", 0.5001, 0.9969, 0.0921], ["Ge", 0.7536, 0.2509, 0.0918], ["Ge", 0.4965, 0.4987, 0.0913], ["Ge", 0.7532, 0.7549, 0.0924], ["Ge", 0.1196, 0.3643, 0.0532], ["Ge", 0.373, 0.1189, 0.0455], ["Ge", 0.1284, 0.8622, 0.043], ["Ge", 0.3708, 0.6193, 0.0419], ["Ge", 0.6291, 0.3796, 0.0461], ["Ge", 0.8763, 0.1253, 0.0442], ["Ge", 0.6267, 0.8749, 0.0456], ["Ge", 0.8763, 0.6345, 0.0442], ["Ge", 0.0333, 0.2236, 0.0021], ["Ge", 0.2349, 0.0066, 0.9987], ["Ge", 0.0334, 0.7172, 0.9914], ["Ge", 0.2202, 0.4922, 0.0039], ["Ge", 0.5176, 0.2337, 0.0046], ["Ge", 0.7306, 0.0213, 0.9998], ["Ge", 0.5263, 0.7262, 0.0011], ["Ge", 0.7352, 0.5249, 0.0016], ["O", 0.1797, 0.5185, 0.8112], ["Hf", 0.8231, 0.7648, 0.672], ["O", 0.9436, 0.1527, 0.6662], ["Hf", 0.2881, 0.0023, 0.7501], ["O", 0.5343, 0.2968, 0.8553], ["O", 0.1232, 0.5341, 0.6719], ["O", 0.9821, 0.4762, 0.5253], ["Hf", 0.5323, 0.1996, 0.7087], ["Hf", 0.6252, 0.1537, 0.5435], ["Hf", 0.7161, 0.116, 0.7897], ["O", 0.4667, 0.4478, 0.7874], ["O", 0.4162, 0.8949, 0.8799], ["O", 0.0391, 0.8366, 0.7737], ["Hf", 0.5544, 0.9073, 0.6348], ["O", 0.9225, 0.34, 0.6144], ["Hf", 0.1178, 0.3454, 0.8391], ["Hf", 0.3213, 0.5243, 0.7666], ["Si", 0.3667, 0.8446, 0.9254], ["O", 0.1326, 0.1141, 0.9808], ["O", 0.5163, 0.0477, 0.5844], ["O", 0.8702, 0.6626, 0.8056], ["Hf", 0.4255, 0.202, 0.8117], ["O", 0.9814, 0.542, 0.7575], ["O", 0.2431, 0.4054, 0.7284], ["Hf", 0.073, 0.6733, 0.7903], ["Hf", 0.2728, 0.4141, 0.662], ["O", 0.6325, 0.0323, 0.8971], ["O", 0.9386, 0.3528, 0.8718], ["O", 0.3911, 0.1428, 0.745], ["O", 0.472, 0.2792, 0.9509], ["Si", 0.8321, 0.2537, 0.8733], ["O", 0.0094, 0.0587, 0.51], ["O", 0.5621, 0.7758, 0.806], ["O", 0.6439, 0.7844, 0.6741], ["Hf", 0.0468, 0.4192, 0.715], ["O", 0.6286, 0.6242, 0.9781], ["O", 0.6205, 0.1289, 0.9794], ["O", 0.1148, 0.3059, 0.6641], ["O", 0.2848, 0.3093, 0.8262], ["O", 0.6679, 0.0766, 0.7274], ["O", 0.7803, 0.2141, 0.556], ["O", 0.547, 0.5148, 0.5156], ["Si", 0.0137, 0.2406, 0.6342], ["Hf", 0.2131, 0.0848, 0.8695], ["O", 0.1117, 0.0736, 0.7474], ["O", 0.7483, 0.476, 0.7708], ["Si", 0.8392, 0.5792, 0.7626], ["Hf", 0.3889, 0.9638, 0.543], ["O", 0.7414, 0.466, 0.5864], ["Hf", 0.2617, 0.6032, 0.871], ["O", 0.0184, 0.7673, 0.6807], ["O", 0.8861, 0.4134, 0.6938], ["O", 0.1367, 0.4736, 0.8898], ["O", 0.0504, 0.7867, 0.9408], ["O", 0.5435, 0.0655, 0.8152], ["Hf", 0.1508, 0.1188, 0.5407], ["O", 0.69, 0.8122, 0.8833], ["O", 0.5832, 0.2543, 0.7706], ["O", 0.7306, 0.2758, 0.9095], ["O", 0.8452, 0.3558, 0.4818], ["O", 0.5239, 0.2783, 0.5709], ["Si", 0.0269, 0.1601, 0.7777], ["Hf", 0.6762, 0.6598, 0.5737], ["Hf", 0.5781, 0.1927, 0.9069], ["O", 0.8283, 0.4656, 0.9636], ["O", 0.4013, 0.8562, 0.4787], ["O", 0.1854, 0.714, 0.6084], ["O", 0.6363, 0.5176, 0.6773], ["O", 0.3514, 0.6685, 0.8154], ["O", 0.8079, 0.963, 0.9563], ["O", 0.1086, 0.716, 0.8555], ["O", 0.4257, 0.7987, 0.6577], ["O", 0.3266, 0.3566, 0.6017], ["O", 0.3574, 0.8125, 0.5681], ["O", 0.0684, 0.1746, 0.5936], ["Hf", 0.3285, 0.3328, 0.9087], ["O", 0.7314, 0.6907, 0.5133], ["O", 0.5282, 0.5774, 0.6041], ["Hf", 0.4165, 0.1892, 0.6143], ["O", 0.3836, 0.1579, 0.8837], ["O", 0.1258, 0.9384, 0.8818], ["O", 0.2549, 0.0104, 0.5069], ["O", 0.4752, 0.8142, 0.9581], ["O", 0.4174, 0.2971, 0.6724], ["Hf", 0.9762, 0.4617, 0.9266], ["O", 0.8935, 0.1188, 0.7674], ["Si", 0.2606, 0.7077, 0.5638], ["O", 0.2908, 0.7262, 0.9166], ["Si", 0.44, 0.7451, 0.7829], ["O", 0.8643, 0.88, 0.4828], ["O", 0.0946, 0.5708, 0.9765], ["O", 0.6844, 0.2519, 0.6689], ["Si", 0.0534, 0.8175, 0.8886], ["O", 0.9025, 0.604, 0.9007], ["O", 0.7133, 0.9971, 0.6329], ["Hf", 0.7845, 0.0852, 0.6777], ["O", 0.8057, 0.6888, 0.6151], ["O", 0.6755, 0.5397, 0.8532], ["O", 0.76, 0.264, 0.8264], ["O", 0.5342, 0.0183, 0.506], ["O", 0.0042, 0.31, 0.9579], ["O", 0.078, 0.1575, 0.8278], ["Hf", 0.6254, 0.4142, 0.8128], ["O", 0.8802, 0.1216, 0.8797], ["Hf", 0.4419, 0.4658, 0.5664], ["Hf", 0.7835, 0.6709, 0.8638], ["O", 0.8637, 0.9303, 0.697], ["O", 0.2748, 0.3953, 0.9657], ["O", 0.3459, 0.5715, 0.6696], ["O", 0.2924, 0.9562, 0.9477], ["O", 0.3157, 0.5776, 0.5566], ["O", 0.7436, 0.974, 0.8251], ["O", 0.8122, 0.6608, 0.7215], ["O", 0.5989, 0.8109, 0.5835], ["O", 0.1732, 0.2462, 0.8943], ["O", 0.3795, 0.8668, 0.7679], ["Hf", 0.51, 0.6502, 0.6747], ["O", 0.6357, 0.21, 0.4833], ["O", 0.2902, 0.0602, 0.8124], ["O", 0.0473, 0.3033, 0.7705], ["O", 0.4809, 0.076, 0.6638], ["O", 0.2031, 0.896, 0.7024], ["O", 0.3843, 0.3784, 0.4847], ["Hf", 0.8051, 0.9656, 0.8906], ["O", 0.2973, 0.0909, 0.5835], ["O", 0.3772, 0.4856, 0.8864], ["O", 0.9178, 0.8347, 0.8738], ["O", 0.1972, 0.6601, 0.743], ["O", 0.4514, 0.6545, 0.741], ["Hf", 0.0324, 0.9173, 0.7193], ["Hf", 0.1883, 0.7052, 0.6736], ["Hf", 0.7514, 0.4115, 0.6539], ["O", 0.196, 0.7375, 0.5161], ["Hf", 0.5704, 0.9112, 0.8481], ["Hf", 0.8581, 0.3713, 0.5553], ["O", 0.1927, 0.2601, 0.5095]]}, "definitions": "The barrier for holes is the channel's valence edge less the insulator's, and that for electrons is the insulator's conduction edge less the channel's. By our own rule, the glass's valence edge passes over one filled level for every 20 anions, which in oxides usually puts it 0.2 to 0.7 eV under the highest, and with nitrogen can put it further. Its conduction edge passes over up to as many empty levels that are spread over fewer than ten atoms.", "run_times": ["r²SCAN and HSE06 on the channel's crystal in our DFT code (8 atoms): 44 s on 16 vCPUs (Intel Xeon).", "melt, quench and vibrations of the glass with PET-MAD, 6 runs (105 atoms): 2,193 to 2,435 s each on 4 vCPUs (AMD EPYC).", "r²SCAN relaxation of the glass in our DFT code, 6 runs (105 atoms): 224 to 977 s each on 16 vCPUs (AMD EPYC, Intel Xeon).", "levels of the glass in our DFT code, once with HSE06 and twice with dielectric-dependent PBE0, 6 runs (105 atoms): 405 to 776 s each on 16 vCPUs (AMD EPYC, Intel Xeon).", "melt and quench of the insulator on the channel with PET-MAD, 10 runs (224 atoms): 587 to 1,553 s each on 16 vCPUs (AMD EPYC, Intel Xeon).", "r²SCAN relaxation of the stack in our DFT code, 10 runs (224 atoms): 301 to 826 s each on 16 vCPUs (AMD EPYC, Intel Xeon)."]}